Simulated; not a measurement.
{"formula": "BiSb3O9", "space_group": "P2_1/m", "property": "effective masses", "method": {"name": "r²SCAN without spin–orbit coupling or phonons, as the bare bands' conductivity masses, averaged over each edge's carriers at 300 K", "program": "The DFT code and BoltzTraP2 26.3.1", "known_error": "We have no test on bands as narrow as its holes', whose masses depend strongly on the functional, and whose real carriers often hop as small polarons, while in our tests the electrons' masses of 12 semiconductors were 8% off HSE06's."}, "notes": ["A carrier's mass is the harmonic mean over directions.", "The distance to the next band is the least at one k-point, among the states within 0.1 eV of the edge.", "Spin–orbit coupling on its heavy atoms can change the masses markedly.", "Coordinates of k are in the reciprocal axes of the conventional cell."], "structure": {"cell": {"a": 5.456, "b": 7.516, "c": 8.077, "beta": 93.85}, "sites": [["Bi", "2e", 0.0461, 0.25, 0.4316], ["Sb", "2a", 0, 0, 0], ["Sb", "4f", 0.4704, 0.0052, 0.6993], ["O", "2e", 0.1052, 0.25, 0.9909], ["O", "2e", 0.3519, 0.25, 0.6628], ["O", "2e", 0.4204, 0.25, 0.3072], ["O", "4f", 0.1514, 0.5555, 0.7826], ["O", "4f", 0.272, 0.5352, 0.4717], ["O", "4f", 0.3161, 0.5615, 0.1155]], "relaxed_in": "r²SCAN", "starting_structure": "a calculated one from the Alexandria database"}, "values": {"electron_mass_mₑ": 1.4, "electron_masses_by_direction_mₑ": {"along b": 1.2, "at 10° from [10−1]": 1.4, "at 23° from the normal to the bc plane": 1.6}, "electron_density_of_states_mass_mₑ": 2.2, "effective_density_of_conduction_states_at_300_K_per_cm3": 8.2e+19, "conduction_bottom_at": "near k = (0.1, 0.01, 0.17)", "distance_to_the_next_conduction_band_eV": 0.9, "hole_mass_mₑ": 7.1, "hole_masses_by_direction_mₑ": {"at 4° from [101]": 4.4, "along b": 5.7, "at 18° from [10−1]": 50}, "hole_density_of_states_mass_mₑ": 7.0, "effective_density_of_valence_states_at_300_K_per_cm3": 4.7e+20, "valence_top_at": "zone-boundary point k = (0, 0, 0.5)", "distance_to_the_next_valence_band_eV": 0.12}, "ground_state": {"method": "r²SCAN", "program": "dft", "energy_above_hull_meV_per_atom": 2, "magnetic_order": "none"}, "notes_on_the_results": {"notes": ["The remaining notes are on the crystal's structure and ground state.", "Without spin–orbit coupling, a wide gap in r²SCAN of an oxide of Bi is typically within about 10% of the measured edge of absorption."]}, "run_times": {"this_property": ["r²SCAN single point with band energies, 5 runs (26 atoms, 24 k-points): from 21 s (bands at 53 k-points) to 30 s (bands at 320 k-points) on 16 vCPUs (AMD EPYC), summing to 2.2 min.", "r²SCAN single point with band energies (26 atoms, 24 k-points, bands at 1 k-point): 15 s on 4 vCPUs (AMD EPYC).", "BoltzTraP2, band interpolation and Boltzmann transport (26 atoms, 6 bands, 554 irreducible k-points): 3 s on 4 vCPUs (AMD EPYC).", "Together these used 37 vCPU-minutes."]}}